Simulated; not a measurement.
{"series": "added X (8.2 per nm², or 5/4 for each (1×1) cell of the unreconstructed face), on bare Si₀.₅Ge₀.₅(100), with buckled dimers (p(2×2))", "what_changes": "the halogen X", "about": "These values are gathered from the members' own records, and the series may have further members that aren't given here. A pair of members is compared in the methods that have both. The methods disagree on it if two put it in opposite orders, each by more than any stated margin, and it's otherwise too close to tell if one is within that margin. Signs are counted likewise. A percentage is null where the mean size is within the margin. Agreement between methods doesn't show that they're right.", "quantities": [{"quantity": "the mean energy of 1/2 X₂(g) → X(surface), in eV", "methods_and_checks": ["r²SCAN+rVV10, on the lowest structures that a search on learned potentials and DFT's relaxations found. A mean or a change counts from the starting surface. RPBE, rev-vdW-DF2 and HSE06 are single points on the r²SCAN+rVV10 structures and lattice, and of those only rev-vdW-DF2 has dispersion. The cell keeps the untreated lattice, so a modified layer can be strained. Energies have no zero-point, thermal or spin–orbit terms, and none is a barrier. Against measurements, r²SCAN+rVV10 overbound atoms on metals by a mean 12% of their bonds (28% for halogens), where RPBE erred by 5%, and its shifts of levels were off by 38%. Both missed our marks. No binding energy was checked on a semiconductor."], "members": [{"member": "F", "note": "Back bonds broken in the cell: 12. Added atoms that lie beneath a neighbour: 0. Atoms other than H, N, O, S and halogens that lie over 1.2 Å from the starting places that they best match: 2 Ge (up to 5.1 Å) and 4 Si (up to 5.0 Å; 1 lifted by over 1.5 Å, and at most 2.6). New bonds among the surface's own atoms: 4 Ge–Ge, 2 Si–Si and 3 Ge–Si.", "r²SCAN+rVV10": -4.54, "RPBE": -4.04, "rev-vdW-DF2": -4.28, "HSE06": -4.4}, {"member": "Cl", "note": "Back bonds broken in the cell: 13. Added atoms that lie beneath a neighbour: 0. Atoms other than H, N, O, S and halogens that lie over 1.2 Å from the starting places that they best match: 2 Ge (up to 5.2 Å) and 4 Si (up to 5.5 Å; 2 lifted by over 1.5 Å, and at most 2.7). New bonds among the surface's own atoms: 5 Ge–Ge, 2 Si–Si and 4 Ge–Si.", "r²SCAN+rVV10": -2.33, "RPBE": -1.84, "rev-vdW-DF2": -2.12, "HSE06": -2.11}, {"member": "Br", "note": "Back bonds broken in the cell: 10. Added atoms that lie beneath a neighbour: 0. Atoms other than H, N, O, S and halogens that lie over 1.2 Å from the starting places that they best match: 2 Ge (up to 4.1 Å) and 2 Si (up to 3.0 Å; 1 lifted by over 1.5 Å, and at most 2.9). New bonds among the surface's own atoms: 4 Ge–Ge, 2 Si–Si and 2 Ge–Si.", "r²SCAN+rVV10": -1.92, "RPBE": -1.35, "rev-vdW-DF2": -1.71, "HSE06": -1.67}], "agreement": {"margin": 0.03, "all methods": {"on_each_member's_sign": {"agree": 3, "disagree": 0}, "on_each_pair's_order": {"agree": 3, "disagree": 0}}, "RPBE against r²SCAN+rVV10": {"on_each_member's_sign": {"agree": 3, "disagree": 0}, "on_each_pair's_order": {"agree": 3, "disagree": 0}, "mean_difference": 0.52, "mean_absolute_difference_as_percent_of_the_mean_size": 17.7, "mean_absolute_difference_in_changes_between_members_as_percent_of_their_mean_size": 3.1}, "rev-vdW-DF2 against r²SCAN+rVV10": {"on_each_member's_sign": {"agree": 3, "disagree": 0}, "on_each_pair's_order": {"agree": 3, "disagree": 0}, "mean_difference": 0.227, "mean_absolute_difference_as_percent_of_the_mean_size": 7.7, "mean_absolute_difference_in_changes_between_members_as_percent_of_their_mean_size": 1.9}, "HSE06 against r²SCAN+rVV10": {"on_each_member's_sign": {"agree": 3, "disagree": 0}, "on_each_pair's_order": {"agree": 3, "disagree": 0}, "mean_difference": 0.203, "mean_absolute_difference_as_percent_of_the_mean_size": 6.9, "mean_absolute_difference_in_changes_between_members_as_percent_of_their_mean_size": 4.2}}}, {"quantity": "the rise of the vacuum level over the slab's inside, in eV", "methods_and_checks": ["r²SCAN+rVV10, on the lowest structures that a search on learned potentials and DFT's relaxations found. A mean or a change counts from the starting surface. RPBE, rev-vdW-DF2 and HSE06 are single points on the r²SCAN+rVV10 structures and lattice, and of those only rev-vdW-DF2 has dispersion. The cell keeps the untreated lattice, so a modified layer can be strained. Energies have no zero-point, thermal or spin–orbit terms, and none is a barrier. Against measurements, r²SCAN+rVV10 overbound atoms on metals by a mean 12% of their bonds (28% for halogens), where RPBE erred by 5%, and its shifts of levels were off by 38%. Both missed our marks. No binding energy was checked on a semiconductor. A rebuilt layer's shift of levels depends on the structure that its search ended in, which all the methods share. In 76 such layers a second search moved it by a mean 22% (0.24 eV) in r²SCAN+rVV10, and by up to 2 eV, with a change of sign. It moved 78 plain overlayers' shifts by a mean 4%, and seven of those by 0.05 to 0.5 eV."], "members": [{"member": "F", "r²SCAN+rVV10": 0.86, "RPBE": 0.88, "rev-vdW-DF2": 0.93, "HSE06": 0.98}, {"member": "Cl", "r²SCAN+rVV10": 0.43, "RPBE": 0.51, "rev-vdW-DF2": 0.51, "HSE06": 0.54}, {"member": "Br", "r²SCAN+rVV10": 0.59, "RPBE": 0.61, "rev-vdW-DF2": 0.63, "HSE06": 0.71}], "agreement": {"margin": 0.03, "all methods": {"on_each_member's_sign": {"agree": 3, "disagree": 0}, "on_each_pair's_order": {"agree": 3, "disagree": 0}}, "RPBE against r²SCAN+rVV10": {"on_each_member's_sign": {"agree": 3, "disagree": 0}, "on_each_pair's_order": {"agree": 3, "disagree": 0}, "mean_difference": 0.04, "mean_absolute_difference_as_percent_of_the_mean_size": 6.4, "mean_absolute_difference_in_changes_between_members_as_percent_of_their_mean_size": 14.0}, "rev-vdW-DF2 against r²SCAN+rVV10": {"on_each_member's_sign": {"agree": 3, "disagree": 0}, "on_each_pair's_order": {"agree": 3, "disagree": 0}, "mean_difference": 0.0633, "mean_absolute_difference_as_percent_of_the_mean_size": 10.1, "mean_absolute_difference_in_changes_between_members_as_percent_of_their_mean_size": 9.3}, "HSE06 against r²SCAN+rVV10": {"on_each_member's_sign": {"agree": 3, "disagree": 0}, "on_each_pair's_order": {"agree": 3, "disagree": 0}, "mean_difference": 0.117, "mean_absolute_difference_as_percent_of_the_mean_size": 18.6, "mean_absolute_difference_in_changes_between_members_as_percent_of_their_mean_size": 2.3}}}, {"quantity": "the energy to take off SiX₃(g), in eV", "methods_and_checks": ["r²SCAN+rVV10. Each value is one local removal from the lowest structure that a search found, with ligands from within 5 Å. What stays behind was only relaxed, so a value is an upper bound, and can jump by several eV between members with the atom that was within reach and how well its hole heals. All the methods share those structures, so their agreement doesn't make such a jump a trend in etching. None has been checked against a measurement. RPBE, rev-vdW-DF2 and HSE06 are single points on the r²SCAN+rVV10 structures and lattice, and of those only rev-vdW-DF2 has dispersion. The cell keeps the untreated lattice, so a modified layer can be strained. Energies have no zero-point, thermal or spin–orbit terms, and none is a barrier."], "members": [{"member": "F", "note": "Bonds cut: 1 Ge–Si. It had 3 of its 3 ligands already.", "r²SCAN+rVV10": 2.99, "RPBE": 2.39, "rev-vdW-DF2": 2.84, "HSE06": 2.79}, {"member": "Br", "note": "Bonds cut: 1 Ge–Si. It had 3 of its 3 ligands already.", "r²SCAN+rVV10": 2.25, "RPBE": 0.77, "rev-vdW-DF2": 2.13, "HSE06": 1.6}], "agreement": {"margin": 0.03, "all methods": {"on_each_member's_sign": {"agree": 2, "disagree": 0}, "on_each_pair's_order": {"agree": 1, "disagree": 0}}, "RPBE against r²SCAN+rVV10": {"on_each_member's_sign": {"agree": 2, "disagree": 0}, "on_each_pair's_order": {"agree": 1, "disagree": 0}, "mean_difference": -1.04, "mean_absolute_difference_as_percent_of_the_mean_size": 39.7, "mean_absolute_difference_in_changes_between_members_as_percent_of_their_mean_size": 118.9}, "rev-vdW-DF2 against r²SCAN+rVV10": {"on_each_member's_sign": {"agree": 2, "disagree": 0}, "on_each_pair's_order": {"agree": 1, "disagree": 0}, "mean_difference": -0.135, "mean_absolute_difference_as_percent_of_the_mean_size": 5.2, "mean_absolute_difference_in_changes_between_members_as_percent_of_their_mean_size": 4.1}, "HSE06 against r²SCAN+rVV10": {"on_each_member's_sign": {"agree": 2, "disagree": 0}, "on_each_pair's_order": {"agree": 1, "disagree": 0}, "mean_difference": -0.425, "mean_absolute_difference_as_percent_of_the_mean_size": 16.2, "mean_absolute_difference_in_changes_between_members_as_percent_of_their_mean_size": 60.8}}}, {"quantity": "the energy to take off SiX₄(g), in eV", "methods_and_checks": ["r²SCAN+rVV10. Each value is one local removal from the lowest structure that a search found, with ligands from within 5 Å. What stays behind was only relaxed, so a value is an upper bound, and can jump by several eV between members with the atom that was within reach and how well its hole heals. All the methods share those structures, so their agreement doesn't make such a jump a trend in etching. None has been checked against a measurement. RPBE, rev-vdW-DF2 and HSE06 are single points on the r²SCAN+rVV10 structures and lattice, and of those only rev-vdW-DF2 has dispersion. The cell keeps the untreated lattice, so a modified layer can be strained. Energies have no zero-point, thermal or spin–orbit terms, and none is a barrier."], "members": [{"member": "F", "note": "Bonds cut: 1 Ge–Si and 1 Si–F. It had 3 of its 4 ligands, and took 1 from other atoms.", "r²SCAN+rVV10": 1.74, "RPBE": 1.07, "rev-vdW-DF2": 1.47, "HSE06": 1.45}, {"member": "Cl", "note": "Bonds cut: 1 Ge–Si, 1 Si–Si and 2 Si–Cl. It had 2 of its 4 ligands, and took 2 from other atoms. With the rest in its lowest known form it would be 2.29 eV in r²SCAN+rVV10.", "r²SCAN+rVV10": 2.46, "RPBE": 1.35, "rev-vdW-DF2": 2.19, "HSE06": 1.96}, {"member": "Br", "note": "Bonds cut: 1 Ge–Si and 1 Ge–Br. It had 3 of its 4 ligands, and took 1 from other atoms.", "r²SCAN+rVV10": 1.59, "RPBE": -0.19, "rev-vdW-DF2": 1.3, "HSE06": 0.72}], "agreement": {"margin": 0.03, "all methods": {"on_each_member's_sign": {"agree": 2, "disagree": 1}, "on_each_pair's_order": {"agree": 3, "disagree": 0}}, "RPBE against r²SCAN+rVV10": {"on_each_member's_sign": {"agree": 2, "disagree": 1}, "on_each_pair's_order": {"agree": 3, "disagree": 0}, "mean_difference": -1.19, "mean_absolute_difference_as_percent_of_the_mean_size": 61.5, "mean_absolute_difference_in_changes_between_members_as_percent_of_their_mean_size": 127.6}, "rev-vdW-DF2 against r²SCAN+rVV10": {"on_each_member's_sign": {"agree": 3, "disagree": 0}, "on_each_pair's_order": {"agree": 3, "disagree": 0}, "mean_difference": -0.277, "mean_absolute_difference_as_percent_of_the_mean_size": 14.3, "mean_absolute_difference_in_changes_between_members_as_percent_of_their_mean_size": 2.3}, "HSE06 against r²SCAN+rVV10": {"on_each_member's_sign": {"agree": 3, "disagree": 0}, "on_each_pair's_order": {"agree": 3, "disagree": 0}, "mean_difference": -0.553, "mean_absolute_difference_as_percent_of_the_mean_size": 28.7, "mean_absolute_difference_in_changes_between_members_as_percent_of_their_mean_size": 66.7}}}, {"quantity": "the energy to take off GeX₄(g), in eV", "methods_and_checks": ["r²SCAN+rVV10. Each value is one local removal from the lowest structure that a search found, with ligands from within 5 Å. What stays behind was only relaxed, so a value is an upper bound, and can jump by several eV between members with the atom that was within reach and how well its hole heals. All the methods share those structures, so their agreement doesn't make such a jump a trend in etching. None has been checked against a measurement. RPBE, rev-vdW-DF2 and HSE06 are single points on the r²SCAN+rVV10 structures and lattice, and of those only rev-vdW-DF2 has dispersion. The cell keeps the untreated lattice, so a modified layer can be strained. Energies have no zero-point, thermal or spin–orbit terms, and none is a barrier."], "members": [{"member": "F", "note": "Bonds cut: 1 Ge–Ge, 3 Ge–Si and 4 Si–F. It had none of its 4 ligands, and took 4 from other atoms.", "r²SCAN+rVV10": 6.18, "RPBE": 5.14, "rev-vdW-DF2": 5.83, "HSE06": 5.8}, {"member": "Cl", "note": "Bonds cut: 2 Ge–Ge, 2 Ge–Si and 4 Si–Cl. It had none of its 4 ligands, and took 4 from other atoms. With the rest in its lowest known form it would be 4.45 eV in r²SCAN+rVV10.", "r²SCAN+rVV10": 5.2, "RPBE": 3.36, "rev-vdW-DF2": 4.98, "HSE06": 4.41}, {"member": "Br", "note": "Bonds cut: 2 Ge–Ge, 2 Ge–Si, 4 Si–Br and 1 Ge–Br. It had none of its 4 ligands, and took 4 from other atoms.", "r²SCAN+rVV10": 2.88, "RPBE": 0.81, "rev-vdW-DF2": 2.58, "HSE06": 1.97}], "agreement": {"margin": 0.03, "all methods": {"on_each_member's_sign": {"agree": 3, "disagree": 0}, "on_each_pair's_order": {"agree": 3, "disagree": 0}}, "RPBE against r²SCAN+rVV10": {"on_each_member's_sign": {"agree": 3, "disagree": 0}, "on_each_pair's_order": {"agree": 3, "disagree": 0}, "mean_difference": -1.65, "mean_absolute_difference_as_percent_of_the_mean_size": 34.7, "mean_absolute_difference_in_changes_between_members_as_percent_of_their_mean_size": 31.2}, "rev-vdW-DF2 against r²SCAN+rVV10": {"on_each_member's_sign": {"agree": 3, "disagree": 0}, "on_each_pair's_order": {"agree": 3, "disagree": 0}, "mean_difference": -0.29, "mean_absolute_difference_as_percent_of_the_mean_size": 6.1, "mean_absolute_difference_in_changes_between_members_as_percent_of_their_mean_size": 3.9}, "HSE06 against r²SCAN+rVV10": {"on_each_member's_sign": {"agree": 3, "disagree": 0}, "on_each_pair's_order": {"agree": 3, "disagree": 0}, "mean_difference": -0.693, "mean_absolute_difference_as_percent_of_the_mean_size": 14.6, "mean_absolute_difference_in_changes_between_members_as_percent_of_their_mean_size": 16.1}}}]}